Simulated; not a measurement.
{"formula": "Ba2Mg", "space_group": "Pnma", "property": "plasma frequency and Fermi velocity", "method": {"name": "r²SCAN", "program": "The DFT code and BoltzTraP2 26.3.1", "known_error": "In our tests on 28 metals, its plasma frequencies missed the measured ones by 13% in the median and were mostly too high, most of all in the magnets Fe and FeSn, at 1.7 and 2.6 times the measured."}, "notes": ["BoltzTraP2 interpolated the bands from 1122 irreducible k-points. The sums over the Fermi surface are at 300 K, without spin–orbit coupling. The plasma frequency is Drude's, unscreened. All electrons are taken to have one mean free path λ, which isn't calculated. Correlations that make electrons heavier are left out.", "These are the figures of the magnetic order that is given, and can change much with that order."], "caution": "The crystal's structure or ground state is in some doubt; see the notes after the results.", "values": {"plasma_frequency_eV": 0.73, "rms_fermi_velocity_1e5_m_per_s": 1.71, "resistivity_times_mean_free_path_1e-16_ohm_m2": 178, "lowest_plasma_frequency_eV": 0.57, "highest_plasma_frequency_eV": 0.8, "resistivity_times_mean_free_path_along_best_axis_1e-16_ohm_m2": 153, "resistivity_times_mean_free_path_along_worst_axis_1e-16_ohm_m2": 254}, "structure": {"cell": {"a": 8.274, "b": 6.146, "c": 11.592}, "sites": [["Ba", "4c", 0.0361, 0.25, 0.2025], ["Ba", "4c", 0.1805, 0.25, 0.5646], ["Mg", "4c", 0.2175, 0.25, 0.8892]], "relaxed_in": "r²SCAN", "starting_structure": "a calculated one from the Alexandria database"}, "ground_state": {"method": "r²SCAN", "program": "dft", "energy_above_hull_meV_per_atom": 16, "magnetic_order": "antiferromagnetic"}, "notes_on_the_results": {"notes": ["The plasma frequency is 0.80 eV along b, 0.79 along c and 0.57 along a, with a root mean square of 0.73. On their own k-mesh, these sums have 0.34 states per eV and atom at the Fermi level.", "The resistivity times λ is 153 × 10⁻¹⁶ Ω m² along b, 157 along c and 254 along a, with a harmonic mean of 178.", "The remaining notes are on the crystal's structure and ground state.", "Another structure of this formula, one built by analogy in space group I4/mmm, lies 9 meV per atom below the crystal.", "Only some starts reach its moments, and DFT often gives such a metal moments that the real one lacks, so this one's may not be real."]}, "run_times": {"this_property": ["r²SCAN single point with band energies, 9 runs (12 atoms, 144 k-points, spin-polarised): from 2.1 min (bands at 30 k-points) to 5.6 min (bands at 1,122 k-points) on 16 vCPUs (Intel Xeon), summing to 31 min.", "BoltzTraP2, band interpolation and Boltzmann transport, 5 runs (12 atoms, 18 bands): from 3 s (30 irreducible k-points) to 13 s (1,122 irreducible k-points) on 4 vCPUs (AMD EPYC), summing to 32 s.", "Together these used 8.4 vCPU-hours."]}}